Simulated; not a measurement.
{"material": "amorphous Si₅₀B₂₂Mg₁₈Al₁₀ oxide", "nominal_atomic_percent": {"Al": 3.76, "B": 8.27, "Mg": 6.77, "O": 62.41, "Si": 18.8}, "how_its_cells_were_made": "The learned potential PET-MAD-S 1.6 cooled 6 melts of about 100 atoms (starting temperature 3800 to 4500 K) at 110 to 120 K/ps, with its pressure corrected to DFT's, to 45% of their starting temperature, and then to 300 K in a few ps. VASP, in r²SCAN+rVV10 without spin, then relaxed each glass's atoms and volume at 0 K. Springs kept the hot anions from pairing. So fast a quench leaves more disorder than a real glass has, and the composition may really crystallise or unmix.", "cell": "Number 5 of 6. One cell's values scatter about the glass's.", "atoms_in_the_cell": {"Al": 4, "B": 8, "Mg": 7, "O": 61, "Si": 18}, "structure": {"method": "A learned potential's quench, last relaxed in r²SCAN+rVV10 by our DFT code.", "cubic_cell_side_angstrom": 10.683, "positions_angstrom": {"Al": [[5.77, 6.32, 5.94], [3.22, 7.85, 1.52], [9.54, 3.46, 1.73], [0.18, 5.12, 10.33]], "B": [[1.63, 3.85, 0.69], [2.43, 2.84, 7.95], [3.55, 5.19, 7.33], [2.94, 1.9, 1.87], [4.21, 2.54, 4.04], [0.58, 7.1, 8.55], [1.78, 1.19, 8.5], [0.69, 8.04, 0.24]], "Mg": [[10.53, 9.95, 7.79], [3.92, 0.19, 6.53], [6.22, 2.56, 2.71], [7.91, 8.15, 7.71], [8.57, 4.5, 6.76], [5.71, 3.19, 6.44], [2.72, 9.13, 9.15]], "O": [[6.96, 6.44, 1.23], [0.66, 1.41, 5.15], [1.93, 1.37, 2.75], [7.34, 0.86, 2.66], [7.62, 10.25, 6.22], [5.46, 10.18, 1.65], [7.84, 7.58, 9.77], [3.07, 2.51, 4.81], [6.9, 9.11, 3.66], [4.9, 5.11, 7.06], [9.02, 9.45, 8.88], [10.09, 3.5, 6.27], [6.91, 4.93, 5.63], [3.32, 0.92, 0.86], [1.15, 7.92, 9.55], [0.21, 3.52, 0.48], [10.1, 7.51, 2.94], [8.88, 6.55, 6.95], [2.43, 1.56, 7.29], [9.36, 5.77, 0.26], [9.6, 0.94, 7.08], [3.51, 8.95, 7.41], [7.23, 0.61, 8.55], [2.89, 4.02, 7.6], [6.71, 7.89, 6.14], [8.83, 1.56, 4.75], [2.85, 6.37, 7.31], [5.97, 2.58, 9.81], [7.81, 9.52, 0.9], [9.82, 8.58, 5.34], [3.39, 8.7, 3.01], [5.86, 5.55, 3.41], [3.62, 9.02, 0.2], [7.11, 5.01, 9.7], [5.0, 1.62, 7.53], [10.29, 4.75, 2.72], [1.4, 10.63, 8.79], [0.94, 9.53, 3.54], [2.74, 10.65, 4.87], [1.51, 7.72, 1.2], [1.85, 5.09, 0.14], [4.39, 7.15, 5.41], [7.77, 3.66, 3.21], [0.06, 6.12, 5.05], [0.18, 5.86, 8.73], [1.73, 2.44, 9.1], [0.37, 7.84, 7.37], [4.29, 6.5, 1.45], [5.4, 2.86, 4.56], [5.18, 10.09, 5.38], [7.53, 2.52, 6.86], [9.23, 10.08, 3.21], [8.38, 6.09, 3.99], [10.11, 8.54, 0.4], [4.96, 0.12, 9.72], [2.58, 3.14, 1.29], [2.1, 8.18, 5.36], [8.12, 3.19, 0.64], [5.74, 4.17, 1.17], [9.83, 1.86, 2.33], [4.23, 2.17, 2.71]], "Si": [[6.78, 3.68, 10.64], [8.92, 0.99, 3.24], [7.86, 6.16, 10.61], [4.34, 10.45, 0.52], [6.53, 9.34, 5.28], [5.61, 5.71, 1.8], [9.95, 6.03, 3.59], [7.9, 0.95, 7.1], [2.01, 1.36, 4.32], [10.17, 8.9, 3.74], [6.94, 9.97, 2.25], [10.0, 2.01, 5.8], [8.71, 8.9, 10.38], [10.13, 7.16, 6.13], [3.26, 7.7, 6.39], [5.77, 1.26, 8.89], [2.4, 9.21, 4.13], [7.27, 4.94, 3.99]]}}, "density": {"method": "The volume that VASP's r²SCAN+rVV10 gave after the learned potential's quench.", "known_error": "It was 4% from the measured density (root mean square) in 45 oxide glasses and dense films.", "g_per_cm3": 2.51}, "thermal_conductivity": {"method": "Calculated by the harmonic theory of Allen and Feldman, in r²SCAN+rVV10 without spin, by our plane-wave PAW DFT code. That relaxed the cell's atoms again at its volume, to 0.003 eV/Å, and found its force constants by perturbation theory, at 500 eV and Γ. They were interpolated to 4×4×4 wavevectors, with the long-ranged forces of the Born charges. A mode's diffusivity sums its couplings to the others by the heat flux, and we gave that sum's delta function a Gaussian's standard deviation of 1.6 meV, which is four spacings of the lower half of the modes. The modes have Bose–Einstein statistics, and the structure is frozen at every temperature. Anharmonicity, the long free paths of sound waves, any electrons' heat and a film's interfaces are left out.", "known_error": "It usually reads low, and it failed its check on films. For about 55 bulk oxide glasses at room temperature, it gave a median 0.8 of the measured value, and 0.65 to 1.1 for eight in ten. About a quarter of those were measured as diffusivities, which we multiplied by our own heat capacities. For 19 oxide and nitride films the median was 0.8 too, but that range was 0.5 to 1.6, and it predicted the changes between one laboratory's films no better than assuming none. In–Zn and In–Ga–Zn oxides read 0.45 to 0.75, and no oxide of Hf or Zr could be checked. Other temperatures are nearly unchecked, and the cold values can be much lower still, as Si₃N₄'s was at 100 K.", "cautions": ["Some of these results are doubtful; see the notes after them."], "at_300_k_w_per_m_k": 0.93, "along_x_y_and_z_at_300_k_w_per_m_k": [0.906, 0.981, 0.901], "by_temperature_w_per_m_k": {"100 K": 0.466, "150 K": 0.645, "200 K": 0.77, "250 K": 0.861, "300 K": 0.93, "400 K": 1.02, "500 K": 1.08, "600 K": 1.12}, "notes_on_the_results": {"cautions": ["In this cell, some interpolated modes away from Γ are imaginary, and are left out."]}}, "dielectric_response": {"method": "Perturbation theory in r²SCAN+rVV10 by our DFT code, on a shifted 2×2×2 mesh, with the ions' part from the harmonic modes at Γ. One soft mode can dominate that part in a cell.", "known_error": "These weren't themselves checked against measurements. In 356 oxide cells both constants were a median 2% above those of a method in VASP, whose static constant erred by about 25% against measured oxides. That one was 1.6 to 1.8 times too high for five of nine films with much La or Zr, and only 0.4 to 0.6 of the four highest measured constants, those of Nb₂O₅, SrTa₂O₆, LaLuO₃ and a bismuth borate.", "electronic_dielectric_constant": 2.42, "static_dielectric_constant": 5.98, "mean_born_charges_e": {"Al": 2.78, "B": 2.2, "Mg": 2.05, "O": -1.64, "Si": 3.15}}, "run_times": ["r²SCAN+rVV10 relaxation, perturbation theory with a field and Allen–Feldman sums in our DFT code (98 atoms): 408 s on 16 vCPUs (AMD EPYC)."]}